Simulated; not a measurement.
{"formula": "Cu2O", "space_group": "Pn-3m", "property": "a dopant's or impurity's charge states, levels and formation energy", "of": {"defect": "S on O's site"}, "series": ["Guests on O's site in Cu2O (Pn-3m)", "S on O's site in different crystals"], "results": {"r²SCAN": {"method": {"name": "r²SCAN supercell at one k-point, searched from several starting structures in PBEsol, corrected for its size, and set against HSE06's band edges, with the energies of the states that are stable or nearly so from a larger supercell of 120 atoms", "program": "VASP 6.6.1 for the supercells and the alignment of the band edges, and our DFT code for the host's permittivities, gap in HSE06 and competing phases, with our own scripts for the search, the relaxations and the size correction", "known_error": "As it's run here, against 16 measured levels of s and p elements on a site (12 in Si or Ge), this method was 0.09 eV off on average, or 7% of the gap (34% at worst), where guessing mid-gap is 31% off. That passed our mark. It gave no value for 2 more. The tests of the method as it's run here weren't blind: the calculation, and our rules for which values count, were refined after results on those cases had been seen, though nothing was fitted to them. Formation energies were checked only for 8 interstitial 3d metals in Si, and were 0.43 eV (16%) from measured ones on average, and mostly too low.", "formation_energies": "They are VASP's, all lowered by 0.15 eV, which is our DFT code's difference from it on single points at a charge of 0, each with its own elements. That is because VASP's PAW files here are lighter."}, "values": {"host_band_gap_in_HSE06_eV": 2.03, "stable_charges": [0], "transition_levels": [], "formation_energy_with_fermi_level_at_valence_band_top_eV": {"0": 0.79}, "formation_energy_with_fermi_level_in_mid_gap_eV": 0.79, "growth_for_these_energies": {"favours_the_defect": "most", "chemical_potentials_from_elements_at_0_K_eV": {"S": -1.06, "O": -1.57}, "in_equilibrium_with": ["the phases into which the crystal would decompose, in its place", "elemental Cu", "solid CuO from the Materials Project", "solid CuSO₄ from the Materials Project"]}}, "bader_charges": {"method": "Bader's partition of r²SCAN's density in our DFT code, on VASP's structures and spins, in units of e. They are usually much smaller than formal charges.", "by_the_cell's_charge": {"0": {"guest": -0.73, "atom_that_it_replaces": -1.15, "nearest_neighbours": [{"element": "Cu", "count": 4, "mean_charge": 0.45, "in_the_perfect_crystal": 0.57}]}}}, "second_code": {"method": "Our DFT code repeated the stable states in r²SCAN as single points on VASP's structures and spins, with its own PAW files and its own energies of the elements. It then searched each for a lower electronic state, with the spin free and the atoms held. The structures, the band edges, any change in a larger supercell and any hydrogen-like estimate are taken from the first calculation, so those aren't checked.", "formation_energy_from_the_elements_in_mid_gap": {"dft_eV": 1.29, "difference_as_percent": -10.5}, "search_by_charge": {"0": "It found no state more than 0.05 eV lower."}}}, "HSE06": {"method": {"name": "HSE06 supercell at one k-point, with the atoms relaxed from where r²SCAN left them after a search in PBEsol, and corrected for its size, with r²SCAN's changes of energy in a larger supercell of 120 atoms", "program": "Our DFT code, after the semilocal runs in VASP 6.6.1, with our own scripts for the search, the relaxations and the size correction", "known_error": "As it's run here, against 18 measured levels of s and p elements on a site (13 in Si or Ge), this method was 0.08 eV off on average, or 9% of the gap (36% at worst), and mostly too high, where guessing mid-gap is 32% off. That passed our mark. The tests of the method as it's run here weren't blind: the calculation, and our rules for which values count, were refined after results on those cases had been seen, though nothing was fitted to them."}, "values": {"host_band_gap_eV": 2.03, "stable_charges": [0], "transition_levels": []}}, "DD-RSH-CAM": {"method": {"name": "DD-RSH-CAM supercell at one k-point, with the atoms relaxed from where r²SCAN left them after a search in PBEsol, and corrected for its size, with r²SCAN's changes of energy in a larger supercell of 120 atoms", "program": "Our DFT code, after the semilocal runs in VASP 6.6.1, with our own scripts for the search, the relaxations and the size correction", "known_error": "As it's run here, against 16 measured levels of s and p elements on a site (13 in Si or Ge), this method was 0.10 eV off on average, or 10% of the gap (42% at worst), and mostly too high, where guessing mid-gap is 31% off. That passed our mark. It gave no value for 2 more. The tests of the method as it's run here weren't blind: the calculation, and our rules for which values count, were refined after results on those cases had been seen, though nothing was fitted to them."}, "values": {"host_band_gap_eV": 2.34, "stable_charges": [0], "transition_levels": []}}}, "formation_energy_from_the_elements_in_mid_gap": {"about": "The guest comes from its element at 0 K, and any atom that it replaces returns to its own, so no compound limits their chemical potentials. The Fermi level is in the middle of HSE06's gap, and each method has its own lowest charge there. The elements have r²SCAN's structures and magnetic orders in each method, but for weak moments and moves worth under 0.05 eV, and any change that r²SCAN found in a larger supercell is added in each. Unless it's noted otherwise, the r²SCAN and rev-vdW-DF2 values are VASP's, shifted by our DFT code's difference from it on single points in r²SCAN. The HSE06 value comes from the same code and supercells as its levels, with no dispersion forces. The rev-vdW-DF2 value comes from single points in VASP on r²SCAN's structures and spins, at each charge within 0.5 eV of the lowest in r²SCAN. HSE06's and rev-vdW-DF2's formation energies haven't been checked against measurements.", "r²SCAN": {"program": "VASP, shifted towards our DFT code", "charge": 0, "energy_eV": 1.29}, "HSE06": {"program": "our DFT code", "charge": 0, "energy_eV": 1.16, "by_charge_with_fermi_level_at_valence_band_top_eV": {"0": 1.16}}, "rev-vdW-DF2": {"program": "VASP, shifted towards our DFT code", "charge": 0, "energy_eV": 1.53}, "agreement": {"on_the_sign": "they agree", "spread_eV": 0.37, "spread_as_percent_of_the_mean_size": 28}}, "explaining_quantities": {"about": "These are for the first supercell, and the charges that came out stable, except those whose energy is only an estimate. Each functional relaxes from the last one's structure, and stops once it's predicted to gain under 8 meV more (16 in r²SCAN, after its first step), so distances may be a few hundredths of an Å off its own minimum, or still the last one's. One k-point can split bonds that should be equal, by as much as 6% for a soft centre in a narrow gap, and so a splitting of that size doesn't show a real distortion. A guest's move off its site may be false too. Orbitals are Kohn–Sham ones at the supercell's one k-point, which misses the band edges, and count from that functional's own valence-band top with no correction for the cell's charge, so they aren't transition levels. The nearest atoms needn't all be bonded.", "host_band_edges_on_r²SCAN's_structure_with_the_mean_potentials_aligned": {"r²SCAN": {"valence_band_top_eV": 0.0, "conduction_band_bottom_eV": 0.79}, "HSE06": {"valence_band_top_eV": -0.82, "conduction_band_bottom_eV": 1.21}}, "host_static_permittivity_in_r²SCAN_principal_values": [9.2, 9.2, 9.2], "r²SCAN": {"moments_and_shares": "within VASP's atomic spheres", "nearest_atoms_of_the_replaced_atom_Å": {"Cu": [1.84, 1.84, 1.84, 1.84]}, "by_charge": {"0": {"nearest_atoms_Å": {"Cu": [2.09, 2.09, 2.09, 2.1]}, "guest_off_its_site_Å": 0.01, "largest_move_of_a_host_atom_Å": 0.27, "the_cell's_moment_μB": 0, "highest_filled_orbital": {"eV": -0.06, "percent_on_the_guest": 0}, "lowest_empty_orbital": {"eV": 1.3, "percent_on_the_guest": 1}}}}, "HSE06": {"moments_and_shares": "Hirshfeld's and Voronoi's, in our DFT code", "nearest_atoms_of_the_replaced_atom_Å": {"Cu": [1.84, 1.84, 1.84, 1.84]}, "by_charge": {"0": {"nearest_atoms_Å": {"Cu": [2.09, 2.09, 2.1, 2.11]}, "guest_off_its_site_Å": 0.02, "largest_move_of_a_host_atom_Å": 0.27, "the_cell's_moment_μB": 0, "highest_filled_orbital": {"eV": -0.07, "percent_on_the_guest": 1}, "lowest_empty_orbital": {"eV": 2.58, "percent_on_the_guest": 1}}}}, "DD-RSH-CAM": {"moments_and_shares": "Hirshfeld's and Voronoi's, in our DFT code", "nearest_atoms_of_the_replaced_atom_Å": {"Cu": [1.84, 1.84, 1.84, 1.84]}, "by_charge": {"0": {"nearest_atoms_Å": {"Cu": [2.11, 2.12, 2.12, 2.13]}, "guest_off_its_site_Å": 0.02, "largest_move_of_a_host_atom_Å": 0.29, "the_cell's_moment_μB": 0, "highest_filled_orbital": {"eV": -0.03, "percent_on_the_guest": 1}, "lowest_empty_orbital": {"eV": 2.96, "percent_on_the_guest": 1}}}}}, "structure": {"host": {"relaxed_in": "r²SCAN", "relaxed_by": "our DFT code", "origin_choice": 2, "cell": {"a": 4.247}, "sites": [["Cu", "4b", 0, 0, 0], ["O", "2a", 0.25, 0.25, 0.25]], "starting_structure": "a measured one from the Crystallography Open Database"}, "defect_in_r²SCAN": {"supercell_vectors_Å": [[0.0, -4.247, -8.493], [-8.493, 0.0, 4.247], [-4.247, 8.493, 0.0]], "the_16_nearest_atoms_from_the_guest_by_charge_Å": {"0": [["Cu", -1.21, -1.2, -1.21], ["Cu", -1.22, 1.19, 1.21], ["Cu", 1.22, -1.23, 1.18], ["Cu", 1.23, 1.2, -1.2], ["Cu", 3.17, 1.04, 1.07], ["Cu", 1.08, 3.17, 1.02], ["Cu", -1.08, 1.06, -3.17], ["Cu", -1.08, -3.17, 1.05], ["Cu", 1.07, 1.05, 3.18], ["Cu", 1.07, -1.07, -3.19], ["Cu", 1.06, -3.19, -1.07], ["Cu", -1.09, 3.18, -1.09], ["Cu", -3.19, -1.1, 1.05], ["Cu", -3.21, 1.01, -1.09], ["Cu", -1.05, -1.07, 3.21], ["Cu", 3.2, -1.09, -1.07]]}}}, "notes": {"on all the methods": ["Charges from +2 to −2 were calculated, in a supercell of 54 atoms whose images lie 9.5 Å apart. There, at one mean-value k-point, away from Γ, VASP relaxed 20 defect structures with PBEsol, and then, with r²SCAN, the best at each charge that the defect held. A relaxation stops, often at its first step in the second functional, once it is predicted to gain under 4 meV more in the first or 8 meV in the second (16 after its first step), and that gain is counted. One that runs out of steps may have up to 50 meV left. The size correction (after Kumagai and Oba) uses a static permittivity of 9.2. Of the structures in PBEsol, 4 began from random distortions, at a charge of 0. Where PBEsol left other forms near the best there, the lowest few were relaxed in r²SCAN too. That stage found no clearly lower state that is counted.", "An electron that might trap itself beside it wasn't sought.", "Only the nearest neighbours are listed, so longer bonds may be left out.", "Every value leaves out spin–orbit coupling, which in r²SCAN narrows the host's gap by 0.09 eV (11%).", "The host was relaxed with its symmetry kept. On a coarser k-mesh that both codes took, VASP's gap with the supercell's PAW files differs from our DFT code's in HSE06 by +0.007 eV (+0.4%), and in DD-RSH-CAM by +0.018 eV (+0.8%).", "DD-RSH-CAM's share of exact exchange comes from the electronic permittivity in r²SCAN, and wasn't made self-consistent. Fitted to the screening in the random-phase approximation on r²SCAN's bands, its inverse range is 1.37 Å⁻¹.", "The search can still miss a lower structure. In 91 settled defects of a random sample, twelve further random starting structures at each charge that they held lowered the least energy at some Fermi level by over 0.1 eV in 11, in r²SCAN's first supercell. The median of those falls was 0.4 eV (17% of the gap), and the largest 1.9 eV. Counting unstable charges too, 27 of 424 states fell by over 0.1 eV. This record's values include no such further random structures.", "To scale any error here, 0.1 eV is 4.9% of this crystal's gap in HSE06. The tests and other runs of ours that the methods' notes cite mostly used earlier builds of the programs."], "on r²SCAN": ["Aligned by the mean electrostatic potential, HSE06's valence-band top lies 0.82 eV below r²SCAN's, and its conduction-band bottom 0.42 eV above r²SCAN's, whose gap is 0.79 eV with the supercell's settings. Unless it is said below, a deep level stays put while those edges move, so its depth changes by that edge's shift.", "With r²SCAN, VASP also relaxed the states that are stable or nearly so in a larger supercell, of 120 atoms whose images lie 12.7 Å apart, and corrected them likewise. That changed their energies by −0.03 eV at 0. The results include those changes, while the structures are the first cell's. Any other charge takes the change of the nearest one that was repeated. Counting from the valence-band top, the first cell alone gave no level in the gap.", "The defect is neutral at every Fermi level, with no level in the gap.", "At a charge of 0, it has 4 Cu at 2.09 Å, where O had 4 Cu at 1.84 Å.", "These energies put the crystal 34 meV per atom above its competing phases of other formulas, so it is taken as level with them, which narrows the chemical potentials' range or fixes them.", "With the Fermi level at the valence-band top, the formation energy is 6.41 eV at a charge of −2. By these runs that charge is never stable, and in a larger cell the defect may not keep it.", "O₂ is taken as no richer than at 1000 K and 1 bar, and all else is at 0 K.", "The supercell's shape and volume were held, and the strain around this S reaches its images, so the formation energies may be too high or too low.", "The chemical potentials rest on energies at 0 K in r²SCAN, by our DFT code, of the elements, the host and any competing phases, each relaxed within its symmetry and searched for lower magnetic states in small cells. Those phases were picked from lists of known and predicted crystals by earlier calculations and learned potentials' estimates, so one may have been missed. Unmeasured cells that seem to be only the host with a little of the guest weren't counted."], "on HSE06": ["Our DFT code then relaxed the perfect cell and two of the defect's structures in HSE06, on the same lattice. The perfect cell's atoms moved by up to 0.01 Å, which gained 0.01 eV, and the defect's structures were given the same moves beforehand. The valence-band top is the perfect cell's highest level, moved by HSE06's step from its k-point to the true top, and the gap of 2.0 eV is HSE06's by our DFT code.", "At each structure's end our DFT code searched for a lower electronic state, with the net spin free. The atoms were held in that search, so it can miss a state that is lower only once they have moved. For the states that count it found none more than 0.03 eV lower.", "With r²SCAN, VASP also relaxed the states that are stable or nearly so in a larger supercell, of 120 atoms whose images lie 12.7 Å apart, and corrected them likewise. That changed their energies by −0.03 eV at 0. HSE06 wasn't run in that cell, and its energies at those charges are given the same changes. Any other charge takes the change of the nearest one that was repeated.", "The defect is neutral at every Fermi level, with no level found in the gap. No positive state was found to be stable in the gap. No negative state was found to be stable in the gap.", "Counting from the valence-band top, the study from r²SCAN's energies, in the same gap, has no level in the gap.", "At a charge of 0, it has 4 Cu at 2.10 Å, where O had 4 Cu at 1.84 Å.", "The defect's own relaxation in HSE06 gained 0.01 eV at 0 and 0.19 eV at −2."], "on DD-RSH-CAM": ["Our DFT code then relaxed the perfect cell and two of the defect's structures in DD-RSH-CAM, on the same lattice. The perfect cell's atoms moved by up to 0.01 Å, which gained 0.01 eV, and the defect's structures were given the same moves beforehand. The valence-band top is the perfect cell's highest level, moved by DD-RSH-CAM's step from its k-point to the true top, and the gap of 2.3 eV is DD-RSH-CAM's by our DFT code. DD-RSH-CAM's share of exact exchange falls from 100% at short range to 12% at long range, which is the inverse of the crystal's electronic permittivity, and is half way between at 0.3 Å. In our tests DD-RSH-CAM gives Cu₂O its measured gap, but makes those of CuCl, CuBr and CuI 0.5 to 0.8 eV too wide.", "At each structure's end our DFT code searched for a lower electronic state, with the net spin held, since that search didn't finish in the perfect cell. The atoms were held in that search, so it can miss a state that is lower only once they have moved. For the states that count it found none more than 0.03 eV lower.", "With r²SCAN, VASP also relaxed the states that are stable or nearly so in a larger supercell, of 120 atoms whose images lie 12.7 Å apart, and corrected them likewise. That changed their energies by −0.03 eV at 0. DD-RSH-CAM wasn't run in that cell, and its energies at those charges are given the same changes. Any other charge takes the change of the nearest one that was repeated.", "The defect is neutral at every Fermi level, with no level found in the gap. No positive state was found to be stable in the gap. No negative state was found to be stable in the gap.", "Counting from the valence-band top, the study from r²SCAN's energies, in HSE06's gap of 2.0 eV, has no level in the gap.", "At a charge of 0, it has 4 Cu at 2.12 Å, where O had 4 Cu at 1.84 Å.", "The defect's own relaxation in DD-RSH-CAM gained 0.02 eV at 0 and 0.24 eV at −2."]}, "run_times": ["HSE06 single point, with a search for lower states, in our DFT code (54 atoms): 329 s on 8 vCPUs (AMD EPYC).", "HSE06 relaxation, with a search for lower states, in our DFT code, 4 runs (54 atoms): 165 to 1,692 s each on 8 vCPUs (AMD EPYC, Intel Xeon).", "HSE06 band edges of the host in our DFT code (6 atoms): 7 s on 16 vCPUs (AMD EPYC).", "DD-RSH-CAM single point, with a search for lower states, in our DFT code (54 atoms): 2,139 s on 8 vCPUs (AMD EPYC).", "DD-RSH-CAM relaxation, with a search for lower states, in our DFT code, 4 runs (54 atoms): 234 to 1,423 s each on 8 vCPUs (AMD EPYC, Intel Xeon).", "DD-RSH-CAM band edges of the host in our DFT code (6 atoms): 8 s on 16 vCPUs (AMD EPYC).", "HSE06 single point of a reference in our DFT code, 2 runs (2 to 32 atoms): 10 to 114 s each on 8 vCPUs (AMD EPYC).", "r²SCAN single point, with a search for lower states, in our DFT code, 2 runs (54 atoms): 105 to 249 s each on 8 vCPUs (Intel Xeon).", "r²SCAN single point of a reference in our DFT code, 2 runs (2 to 32 atoms): 9 to 12 s each on 8 vCPUs (AMD EPYC)."]}